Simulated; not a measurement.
{"formula": "Na2UGeTe4", "space_group": "P2/m", "property": "magnetic ground state among collinear orders", "method": {"name": "r²SCAN+rVV10", "program": "dft", "known_error": "On compounds of Ce, Yb and the actinides in our tests, it told rightly whether a magnet has a net moment or is an antiferromagnet in 29 of 41, and gave moments to 30 of 43 that have no magnetic order. Its competing phases and elements may have used any of our builds. Put on one zero, their energies agreed within 0.13 meV per atom in nine of ten, but about one magnetic run in fifty ended in another state."}, "notes": ["The moments are spins alone, and a site's is that within a sphere whose radius is about 0.4 of its atom's shortest bond.", "A label such as Te1 counts that element's sites, in the structure's order.", "A partly filled 5f shell has several states in r²SCAN, and a calculation can end in one that is up to 0.1 eV per atom above the lowest, with another gap and another ranking of the magnetic orders.", "The moments on uranium are the spins alone, without the orbital moment, which opposes the spin and is usually as large or larger. The real moments on uranium, and their order, may be quite different, or they may vanish.", "Spin–orbit coupling, which is left out, splits the 5f bands of uranium, and may change the band gap markedly."], "caution": "Some of these results are doubtful; see the notes after them.", "structure": {"cell": {"a": 7.631, "b": 4.417, "c": 7.684, "beta": 108.86}, "sites": [["Na", "1a", 0, 0, 0], ["Na", "1e", 0.5, 0.5, 0], ["U", "1f", 0, 0.5, 0.5], ["Ge", "1g", 0.5, 0, 0.5], ["Te", "2m", 0.2499, 0, 0.7328], ["Te", "2n", 0.2586, 0.5, 0.275]], "relaxed_in": "r²SCAN+rVV10", "starting_structure": "a calculated one from the Alexandria database"}, "values": {"magnetic_order": "ferromagnetic", "kind_of_order_is_decided_in_this_method": true, "net_moment_μB_per_formula_unit": 2.0, "magnetisation_T": 0.095, "site_moments_μB": {"U": 2.14, "Te1": -0.05, "Te2": -0.06}, "list_of_orders": [{"order": "spins opposed in all of the U–U pairs at 4.42 Å, none at 7.63 Å and none at 7.68 Å", "energy_meV_per_magnetic_atom": -5.9}, {"order": "spins opposed in all of the U–U pairs at 4.42 Å, none at 7.63 Å and all at 7.68 Å", "energy_meV_per_magnetic_atom": -4.9}, {"order": "spins opposed in all of the U–U pairs at 4.42 Å, all at 7.63 Å and none at 7.68 Å", "energy_meV_per_magnetic_atom": -4.8}, {"order": "spins opposed in all of the U–U pairs at 4.42 Å, half at 7.63 Å and half at 7.68 Å", "energy_meV_per_magnetic_atom": -4.8}, {"order": "parallel spins", "energy_meV_per_magnetic_atom": 0}]}, "ground_state": {"method": "r²SCAN+rVV10", "program": "dft", "energy_above_hull_meV_per_atom": 37}, "notes_on_the_results": {"notes": ["By their coarse meshes of k-points, the list's energies can be several meV off.", "This is the lowest state found from 12 collinear starts. The list's distances and energies, per U, are from rougher runs with fewer k-points, on the structure relaxed from parallel spins. With the two compared states relaxed and with the full k-points, the best other state lies 6.9 meV per U higher. The list leaves out further states, from −3.2 up.", "Its bands and formation energy have no values with spin–orbit coupling, since the further runs for that didn't find the crystal's gap again, even without the coupling.", "The sizes of their spin moments in μB with the coupling, and in brackets without it, are: U 2.01 (2.19), net 1.92 (2.00) per formula unit.", "In r²SCAN+rVV10, a gap as narrow as this crystal's is often half the real one, or less."]}}